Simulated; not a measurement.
{"step": "CH3OH* → CH3O* + H*", "covered_by": "(MeCp)*, 3 in the cell, or 1.9 a nm²", "abbreviations": {"MeCp": "methylcyclopentadienyl, C6H7"}, "face": "Ru(0001)", "about": "Part of a network of reactions for the thermal atomic layer deposition of Ru on itself. The slab was cut from the crystal at rev-vdW-DF2's lattice (a = 2.711, c = 4.276 Å), and is 6.4 Å thick, with its lowest 50% of atoms held. In rev-vdW-DF2's tests of this slab with Cl, CO and an adatom, a finer k-mesh than the energies' moved an energy of adsorption by up to 0.01 eV (0.5%), a wider cell (where the site was the same) by 0.01 eV (0.6%), and more held layers by 0.07 eV (3.3%), where the percentages are of those energies' mean size.", "method": "Plane-wave PAW DFT in our DFT code. rev-vdW-DF2 made the structures and vibrations, from starts that learned potentials proposed, and r²SCAN+rVV10, optB88-vdW and RPBE are single points on those structures. optB88-vdW is close kin to rev-vdW-DF2, so their agreement shows little. RPBE has no dispersion, so it binds large fragments too weakly, to the slab and to each other. A star marks what is adsorbed. Energies are electronic, with no zero-point energy unless they say so. PET-MAD ran with D3 dispersion. The slab is Ru100, with its lowest 50 atoms held, in a cell of 1.59 nm² by 22.5 Å, with a dipole correction. Its k-mesh is 2×2 shifted for structures and 3×3 shifted for energies, which are extrapolated from a Gaussian smearing of 0.2 eV. Each energy had a search for lower electronic states. rev-vdW-DF2's also tested for a magnet, and the other methods have spin only where it found one. In a bond or a structure the slab's atoms are marked (s) and the layer's (l), and z is from the slab's highest atom under the layer alone. Atoms count as bonded within 1.22 times the sum of their covalent radii plus 0.1 Å, and hollows of different stacking aren't told apart. Wavenumbers are with the slab held still, so by the reduced mass the stretch of a bond to one of its atoms is too low, by up to about half where that atom is much the lighter. The layer is held still too, so the stretch of a heavy atom's bond to one of its light atoms can be several times too low. The layer's copies are spectators, and whatever the equation names is added to them. Every structure has that same count, which stay whole on the slab but are arranged anew, and its energy is taken against the layer alone, as its own search arranged it, which needn't be the lowest way. What is added can squeeze the spectators into the rest of a small cell, which can cost more than on a wide face at this coverage. Only a metal atom that is added, bare or in a complex, may bond to spectators, and not if one of its ligands is their like. Any other bond to one counts as another species, and so as another step. Whether such a layer would form, or last at a process's temperature, isn't tested here. Each reactant and product is at its lowest found, in a cell of its own with the whole layer.", "the_layer_alone_in_rev-vdW-DF2": {"copies_by_their_bonds": {"C to 1 Ru (×5)": 2, "C to 1 Ru (×4); C to 2 Ru": 1}}, "search": "The learned potential PET-MAD began 18 scans and 40 guesses with the bonds half made, tried tops in 64 further arrangements of the spectators, and refined the lowest. DFT tried 3 of its lowest paths, and a lower one may exist. Moves between sites, of the spectators too, are taken to be faster than the step.", "known_errors": ["Against 15 barriers of small molecules on Ru, Rh, Ir and NiAl, derived from measurements (three are those of functionals that match molecular beams, one of them RPBE), the mean absolute error was 0.41 eV (46% of the mean size) in rev-vdW-DF2, 0.50 (55%) in r²SCAN+rVV10, 0.35 (39%) in optB88-vdW and 0.16 (18%) in RPBE. On average rev-vdW-DF2 put the 7 from the gas 0.56 eV (77%) too low, the 5 splittings on the surface 0.29 eV (31%) too low and the 3 recombinations 0.28 eV (22%) too high. In rev-vdW-DF2, 29 differences between them of over 0.2 eV (0.87 on average) were 58% off, and 86% had the right sign. So rev-vdW-DF2 missed our pass mark (0.2 eV and 25%, with differences under 50% off and 85% right in sign). RPBE met it. Trends between faces are barely tested. No measured case had a halogen, a precursor or a large ligand, or was on Mo or a silicide.", "That check is of clean faces. Among spectators only two values were checked, water's binding among O on Ru and CO's barrier to burning among O on Rh (with 0.44 of a layer, against the measured 0.5), and the mean absolute error was 0.18 eV (20% of the mean size) in rev-vdW-DF2, 0.33 (37%) in r²SCAN+rVV10, 0.18 (21%) in optB88-vdW and 0.27 (30%) in RPBE. These are too few for a pass.", "A lower arrangement may exist. A fragment that is no step's reactant has seldom had such a start.", "Of 161 random states and tops on covered faces, a search twice as long from another seed found one lower by over 0.1 eV for 29 (18%), by 1.12 eV at most, and only a higher one for 25. It found one for 1 of the 2 that had none.", "In 14 random cases with no spin in the narrower cells, VASP's r²SCAN+rVV10 gave the saddles' heights over their two ends within 0.008 eV of this program's on average (1.0% of their mean size), and 0.04 eV at worst."], "outcome": "The top is a saddle that was converged on DFT's forces, with a negative curvature along its mode. DFT relaxations from its two sides gave the structures before and after it. Those could stop at 0.05 eV/Å, so either may be a shelf and no true minimum.", "top_above_the_reactants_eV": {"covered": {"rev-vdW-DF2": 0.58, "r²SCAN+rVV10": 0.64, "optB88-vdW": 0.62, "RPBE": 0.67, "range": "0.09 eV, 14% of their mean size (0.06 eV without RPBE)"}, "clean": {"rev-vdW-DF2": 0.74, "r²SCAN+rVV10": 0.8, "optB88-vdW": 0.78, "RPBE": 0.84}}, "top_above_the_free_molecule_eV": {"covered": {"rev-vdW-DF2": 0.0, "r²SCAN+rVV10": -0.07, "optB88-vdW": -0.02, "RPBE": 0.74, "range": "0.81 eV, 390% of their mean size (0.07 eV without RPBE)", "signs": "differ, but only by RPBE's"}, "clean": {"rev-vdW-DF2": -0.02, "r²SCAN+rVV10": -0.11, "optB88-vdW": 0.0, "RPBE": 0.72}}, "top_above_the_products_eV": {"covered": {"rev-vdW-DF2": 1.41, "r²SCAN+rVV10": 1.55, "optB88-vdW": 1.4, "RPBE": 1.16, "range": "0.39 eV, 28% of their mean size (0.15 eV without RPBE)"}, "clean": {"rev-vdW-DF2": 1.43, "r²SCAN+rVV10": 1.57, "optB88-vdW": 1.43, "RPBE": 1.3}}, "reaction_energy_eV": {"covered": {"rev-vdW-DF2": -0.83, "r²SCAN+rVV10": -0.9, "optB88-vdW": -0.78, "RPBE": -0.48, "range": "0.42 eV, 56% of their mean size (0.12 eV without RPBE)", "signs": "agree"}, "clean": {"rev-vdW-DF2": -0.69, "r²SCAN+rVV10": -0.77, "optB88-vdW": -0.65, "RPBE": -0.46}}, "rise_of_the_top_from_the_clean_face_eV": {"rev-vdW-DF2": 0.02, "r²SCAN+rVV10": 0.04, "optB88-vdW": -0.02, "RPBE": 0.03, "range": "0.06 eV, of values near zero (0.06 eV without RPBE)", "signs": "too near zero to tell"}, "rates": {"about": "By transition-state theory, at kT/h over the highest in free energy of the top and the two sides, with no tunnelling, diffusion or count of equivalent paths. Where two fragments meet, a constant is per site, and is to be multiplied by both coverages. The adsorbate's atoms vibrate harmonically on a rigid slab, with imaginary modes and those under 50 cm⁻¹ raised to that, which understates the entropy of what is loosely bound. They leave out the layer's own vibrations and the entropy of its arrangements.", "°C": [200, 300, 400], "forward": {"rev-vdW-DF2_zero_point_change_to_the_top_eV": -0.22, "rev-vdW-DF2_prefactor_over_the_top_at_300_°C_per_s": "2.0e+12", "log10_rate_constant_per_s": {"rev-vdW-DF2": [8.4, 9.1, 9.7], "r²SCAN+rVV10": [7.7, 8.6, 9.2], "optB88-vdW": [8.0, 8.8, 9.3], "RPBE": [7.4, 8.3, 8.9], "range": [1.0, 0.8, 0.8], "range_without_RPBE": [0.7, 0.5, 0.5]}}, "backward": {"rev-vdW-DF2_zero_point_change_to_the_top_eV": -0.09, "rev-vdW-DF2_prefactor_over_the_top_at_300_°C_per_s": "1.6e+13", "log10_rate_constant_per_s": {"rev-vdW-DF2": [-0.9, 1.6, 3.4], "r²SCAN+rVV10": [-2.3, 0.4, 2.4], "optB88-vdW": [-0.7, 1.8, 3.5], "RPBE": [1.8, 3.8, 5.3], "range": [4.1, 3.4, 2.9], "range_without_RPBE": [1.6, 1.4, 1.1]}}, "from_the_gas": {"about": "Of an ideal gas that is trapped at every collision, and then either leaves or takes this step, on 15 sites a nm². It assumes a free way to where the path begins, which may be a ready hole in the layer, so the real chance may be orders of magnitude lower.", "collisions_per_site_and_s_at_10_Pa": [14000.0, 13000.0, 12000.0], "log10_chance_per_collision_if_the_way_in_is_free": {"rev-vdW-DF2": [-2.0, -2.2, -2.3], "r²SCAN+rVV10": [-1.2, -1.6, -1.7], "optB88-vdW": [-1.8, -2.0, -2.1], "RPBE": [-9.9, -8.7, -7.9], "range": [8.7, 7.1, 6.2], "range_without_RPBE": [0.8, 0.6, 0.6]}}}, "in_rev-vdW-DF2": {"apart": {"CH3OH*": "O to 1 Ru", "CH3O*": "O to 3 Ru", "H*": "H to 3 Ru"}, "along_the_path": {"before": {"eV_against_the_top_on_the_structures_mesh": -0.51, "parting_O5–H6_Å": 0.99, "bonded": "O to 1 Ru"}, "top": {"eV_against_the_top_on_the_structures_mesh": 0.0, "parting_O5–H6_Å": 1.4, "bonded": "O to 1 Ru; H to 1 Ru"}, "after": {"eV_against_the_top_on_the_structures_mesh": -0.88, "parting_O5–H6_Å": 3.19, "bonded": "O to 1 Ru; H to 3 Ru"}}, "at_the_top": {"bonds_to_the_slab_Å": {"O5–Ru(s)": [2.16], "H6–Ru(s)": [1.93]}, "own_bonds_Å": {"C1–H2": 1.11, "C1–H3": 1.11, "C1–H4": 1.1, "C1–O5": 1.41}, "bader_charge_e": -0.4, "bader_charges_e": {"C1": 0.49, "H2": -0.02, "H3": -0.0, "H4": 0.0, "O5": -0.99, "H6": 0.12}, "work_function_eV": {"the_layer_alone": 3.84, "with_it": 3.8}, "wavenumbers_cm-1": "1138i 84 98 197 199 238 322 603 852 999 1114 1118 1389 1404 1412 2773 2893 2936", "to_the_nearest_spectators_Å": ["H2–H(l) 2.31", "O5–H(l) 2.45", "H6–H(l) 2.85"], "structure_Å": "C1 0.00 0.00 2.85; H2 0.99 -0.21 2.38; H3 -0.05 -0.50 3.83; H4 -0.06 1.10 2.98; O5 -1.07 -0.45 2.03; H6 -0.78 -1.59 1.27; Ru(s) -0.98 -0.01 -0.08; Ru(s) 0.33 -2.37 -0.10; H(l) 3.22 -0.67 2.79; H(l) -3.45 -0.78 2.49; H(l) -2.72 -3.13 2.67"}}, "notes": ["Some of the clean face's values are from a cell of another width."], "doubts": ["The barrier to getting through the layer from the gas has no estimate here, and may be what limits this step."], "run_times": ["a search for a fragment's layers with the learned potential PET-MAD (217 atoms): 6,153 s on 16 vCPUs (AMD EPYC).", "anneals by molecular dynamics, and relaxations with a learned potential, and not DFT (139 atoms): 61 s on one shared H100.", "relaxations with a learned potential, and not DFT (139 atoms): 2 s on one shared H100.", "rev-vdW-DF2 relaxation of a slab in our DFT code, 4 runs (139 atoms): 289 to 749 s each on 16 vCPUs (AMD EPYC).", "rev-vdW-DF2 single point on a slab in our DFT code, with a search for lower electronic states, 4 runs (139 to 145 atoms): 71 to 1,682 s each on 16 vCPUs (AMD EPYC, Intel Xeon).", "a search for a fragment's poses with the learned potential PET-MAD (106 atoms): 218 s on 16 vCPUs (AMD EPYC).", "a search for a step's saddles with the learned potential PET-MAD, 2 runs (106 to 145 atoms): 910 to 1,782 s each on 16 vCPUs (Intel Xeon).", "a search for a fragment's poses among spectators with the learned potential PET-MAD (145 atoms): 611 s on 16 vCPUs (Intel Xeon).", "rev-vdW-DF2 search for a saddle and its ends in our DFT code, with the learned potential PET-MAD choosing the steps (145 atoms): 2,297 s on 16 vCPUs (Intel Xeon).", "r²SCAN+rVV10 single point on a slab in our DFT code, with a search for lower electronic states, 2 runs (139 to 145 atoms): 377 to 865 s each on 16 vCPUs (AMD EPYC, Intel Xeon).", "optB88-vdW single point on a slab in our DFT code, with a search for lower electronic states, 2 runs (139 to 145 atoms): 127 to 137 s each on 16 vCPUs (AMD EPYC, Intel Xeon).", "RPBE single point on a slab in our DFT code, with a search for lower electronic states, 2 runs (139 to 145 atoms): 64 to 153 s each on 16 vCPUs (AMD EPYC, Intel Xeon).", "rev-vdW-DF2 force constants of an adsorbate by finite differences in our DFT code (145 atoms): 1,754 s on 16 vCPUs (Intel Xeon)."]}